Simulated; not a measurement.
{"property": "hyperfine couplings of a paramagnetic defect, as ESR and ENDOR would see them", "host": "hafnon, HfSiO₄", "formula": "HfSiO4", "defect": "La on a site of Hf next to a vacancy of O", "symbol": "La_Hf–v_O", "charge": 2, "spin_S": "1/2", "method": "Every coupling is calculated by DFT, and not measured, in the plane-wave PAW program VASP 6.6.1 (a patched build), with the tensors as in Szász, Hornos, Marsman and Gali (Phys. Rev. B 88, 075202). Each is under its method's name: the screened hybrid HSE06; DD-PBE0, an unscreened hybrid with a share of 1/ε∞ = 0.269 of exact exchange (with ε∞ from r²SCAN in our DFT code); the meta-GGA r²SCAN; or the GGA PBEsol. With less exact exchange a trapped carrier tends to spread further. The cell has 180 sites, on r²SCAN's lattice from our DFT code, with the Γ point alone, a cutoff of 400 eV and the PAW files Hf_sv, La_GW, O and Si_GW. The starting structure and the spin came from an earlier search over sites, shapes and spins, in r²SCAN and HSE06 in our DFT code. HSE06 relaxed it at that spin, aiming at forces under 0.05 eV/Å. Each method was then made self-consistent at that one structure and spin, from HSE06's orbitals. The contact term includes VASP's perturbative term for the core's polarisation at O, which VASP finds with a GGA's potential in every method. It leaves out the frozen core's polarisation at Hf, La and Si. No quadrupole coupling is given for La and Hf, as the field gradient there depends too much on the PAW file or on spin–orbit coupling. The calculation is scalar-relativistic, with no spin–orbit coupling, and so has no g shift and no orbital term. It has no vibrations either. Nuclear spins, moments and abundances are from EasySpin's table, after Stone (IAEA INDC(NDS)-0658 and 0650).", "lab_check": "For nuclei other than transition-metal guests' own, the method passed its check against 73 measured couplings of 45 centres: HSE06's median error in a coupling's size was 7%, with 65 within 30%. DD-PBE0's was 7%, r²SCAN's 10% and PBEsol's 19%. HSE06's median error in 16 measured quadrupole couplings' sizes was 8%, and 58 of 71 centres had the point group of their source's model. Signs weren't checked, and many of the measured values were read from abstracts or from others' tables. Another 8 measured centres have no finished calculation.", "known_error": "In tests in HSE06 on a few centres, the largest coupling of the atom with the most spin changed by up to 7% in a cell twice as large (5 centres, in SiC, AlN, Si₃N₄ and HfO₂), by up to 3% with a higher cutoff and finer grids (9 centres), and by under 1% when relaxed further (10). In the first two of those tests, weaker couplings changed by up to 11% and 6%. All of those were at the Γ point. For five more centres in smaller cells of InGaZnO₄, In₂O₃ and ZnO, three of them at a mean-value point, the higher cutoff and finer grids changed none by over 4%. In narrower gaps the spin reaches further, and the errors are larger: for Se⁺ in Si, in PBEsol, 512 sites on a mesh changed the nearest Si's coupling by about 20%, and a weaker one by over a factor of two. Each PAW file was tested on a few small radicals or free ions, against all-electron X2C in PySCF in the same functional, with the coupling's operator by our own code. Each isotope below has VASP's error in a for the worst test with s-like spin, and for the worst with pure p or d spin, whose a comes from polarisation alone, where there was such a test. Those errors are percentages of the all-electron HSE06 value, and a positive one lies on the side away from zero. With p or d spin, much of r²SCAN's and PBEsol's difference from HSE06 in a is this error in the core's treatment, so b and the atoms' spins compare the functionals more fairly. The field gradients weren't tested in that way. Quadrupole couplings of B, Zn, Ga, Ge and In may be somewhat off. Searching 61 defects again, with three times the random moves, found a lower state at 7 of their 183 stable charges (4%).", "definitions": "Couplings are for H = S·A·I, with the state's whole spin S, and include the sign of the isotope's magnetic moment. The isotropic part a is the contact term. The axial part b is half of the dipolar principal value of largest size, so an axial tensor has a + 2b along its axis and a − b across it. At g = 2, 28.0 MHz splits a line by 1 mT. Vzz is the electric field gradient's principal value of largest size, and η is |Vxx − Vyy|/|Vzz|. In the methods other than HSE06, b and Vzz are from the principal values whose axes lie nearest to HSE06's. An atom's spin is the net spin, in electrons, of all the space that is nearer to it than to any other atom, so a vacancy's is shared among its neighbours. The parts by angular momentum are those within its PAW sphere, which misses much of a diffuse orbital and can take in some of a neighbour's. Places are in Å from the defect's middle. They and the axes are in the Cartesian frame of the primitive cell below. A small v is a vacancy.", "notes": ["The atom with the most spin lies 4.8 Å from the defect, so the defect's images in the next cells may have helped to set its place."], "structure_in_HSE06": {"in_words": "One La lies on an 8-fold site of Hf, with 7 O at 2.28 to 2.44 Å. A 3-fold site of O is empty, 2.06 Å from the La. Of the host's other atoms, these have drawn together: Si–O from 3.30 to 1.75 Å. Of the host's other atoms, these have drawn apart: O–Hf from 2.26 to 3.18 Å.", "atoms_as_element_x_y_z_spin": ["La 0.02 1.01 0.19 0.00", "O 0.00 3.26 -0.15 0.00", "O -2.25 1.00 0.58 0.00", "O 1.25 1.05 -1.89 0.00", "O -0.01 -0.27 2.24 0.00", "O 2.43 1.03 0.53 0.09", "O -1.30 1.02 -1.85 0.00", "O -0.01 2.30 2.26 0.00", "O -0.02 -3.45 -0.27 0.00", "Hf -0.01 -2.35 1.87 0.00", "Si -0.02 -2.92 -1.78 0.00", "O 1.95 -2.10 1.22 0.00", "O 1.22 -2.05 -2.31 0.00", "O -1.26 -2.06 -2.32 0.00", "O -1.99 -2.15 1.25 0.00", "O -0.01 -4.02 -3.13 0.00", "O 4.78 1.29 0.99 0.58", "O 6.52 2.22 2.13 0.30"]}, "spin_on_all_atoms_by_element": {"HSE06": {"Hf": -0.02, "La": 0.0, "O": 1.03, "Si": -0.01}, "DD-PBE0": {"Hf": -0.02, "La": 0.0, "O": 1.03, "Si": -0.01}, "r²SCAN": {"Hf": -0.02, "La": 0.01, "O": 1.03, "Si": -0.01}, "PBEsol": {"Hf": -0.01, "La": 0.01, "O": 1.01, "Si": -0.01}}, "isotopes": {"¹³⁹La": {"I": "7/2", "γ/2π_MHz/T": 6.061, "Q_barn": 0.2, "natural_abundance_percent": 99.91, "tests_on_radicals": {"with pure d spin": "none", "with s-like spin": {"all_electron_a_in_HSE06_MHz": 2920, "VASP's_error_percent": {"HSE06": -8, "r²SCAN": -11, "PBEsol": -17}}, "VASP's_error_in_b_in_HSE06_percent": -2}}, "¹⁷O": {"I": "5/2", "γ/2π_MHz/T": -5.774, "Q_barn": -0.0256, "natural_abundance_percent": 0.038, "tests_on_radicals": {"with s-like spin": {"all_electron_a_in_HSE06_MHz": -275, "VASP's_error_percent": {"HSE06": 3, "r²SCAN": 15, "PBEsol": 6}}, "with pure p spin": {"all_electron_a_in_HSE06_MHz": -58.8, "VASP's_error_percent": {"HSE06": 5, "r²SCAN": 69, "PBEsol": 19}}, "VASP's_error_in_b_in_HSE06_percent": 2}}, "²⁹Si": {"I": "1/2", "γ/2π_MHz/T": -8.465, "natural_abundance_percent": 4.6832, "tests_on_radicals": {"with s-like spin": {"all_electron_a_in_HSE06_MHz": -416, "VASP's_error_percent": {"HSE06": 1, "r²SCAN": -5, "PBEsol": 2}}, "with pure p spin": {"all_electron_a_in_HSE06_MHz": -145, "VASP's_error_percent": {"HSE06": 3, "r²SCAN": -15, "PBEsol": 8}}, "VASP's_error_in_b_in_HSE06_percent": -1}}, "¹⁷⁷Hf": {"I": "7/2", "γ/2π_MHz/T": 1.728, "Q_barn": 3.37, "natural_abundance_percent": 18.6, "tests_on_radicals": {"with pure d spin": "none", "with s-like spin": {"all_electron_a_in_HSE06_MHz": 511, "VASP's_error_percent": {"HSE06": 10, "r²SCAN": 10, "PBEsol": 12}}, "VASP's_error_in_b_in_HSE06_percent": -7}}}, "about_the_shells": "No symmetry was imposed on the runs. The approximate point group has those of the crystal's operations that keep the nearby atoms within 0.07 Å (0.2 Å in a flexible network, if its bonds match), and the main spins and their couplings within 15%, in HSE06 or on a mesh if one was run. Spins and tensors are averaged over it, since the supercell and its k-point often have less symmetry than the defect. Where they split like nuclei by more than that, the group found is too low. A shell is the nuclei of one element that lie about as far from the defect's middle and whose principal values match within about 5% of the largest, by symmetry or by chance. Its values are their mean, and its place, neighbours and axis are those of one of them. Only the defect's own atoms, those with the most spin and the most strongly coupled are given, and none that lies nearly as close to the defect's image in the next cell. The values are for one frozen structure, whose spin can be gathered on fewer atoms than ESR finds. A real centre that hops or tunnels between like distortions shows their average, and one on another of the host's sites may differ.", "approximate_point_group": "C1", "shells": [{"nucleus": "¹³⁹La", "count": 1, "role": "the defect's own", "place_Å": "0.02 1.01 0.19", "from_the_nearest_atom_with_the_most_spin_Å": 4.83, "neighbours": "7 O at 2.28 to 2.44 Å", "spin_on_each_atom": {"HSE06": 0.004, "DD-PBE0": 0.004, "r²SCAN": 0.006, "PBEsol": 0.007}, "spin_in_its_sphere_in_HSE06": {"s": 0.001, "p": 0.003}, "isotropic_a_MHz": {"HSE06": 13.3, "DD-PBE0": 13.5, "r²SCAN": 19.4, "PBEsol": 8.39}, "axial_b_MHz": {"HSE06": 8.39, "DD-PBE0": 7.85, "r²SCAN": 12.9, "PBEsol": 15.7}, "principal_values_in_HSE06_MHz": [30.1, 4.98, 4.84], "axis_of_b_in_HSE06": "0.98 0.06 0.16"}, {"nucleus": "¹⁷O", "count": 1, "role": "the one with the most spin in HSE06", "place_Å": "4.78 1.29 0.99", "neighbours": "1 Si at 1.65 Å and 2 Hf at 2.10 to 2.88 Å", "spin_on_each_atom": {"HSE06": 0.581, "DD-PBE0": 0.594, "r²SCAN": 0.509, "PBEsol": 0.435}, "spin_in_its_sphere_in_HSE06": {"s": 0.011, "p": 0.496}, "isotropic_a_MHz": {"HSE06": -54.4, "DD-PBE0": -55.7, "r²SCAN": -77.8, "PBEsol": -29.6}, "core's_part_of_a_in_HSE06_MHz": 80.1, "axial_b_MHz": {"HSE06": -94.8, "DD-PBE0": -96.9, "r²SCAN": -83.5, "PBEsol": -69.2}, "principal_values_in_HSE06_MHz": [-244, 40.9, 39.8], "axis_of_b_in_HSE06": "0.58 0.40 0.71", "quadrupole_coupling_eQVzz/h_MHz": {"HSE06": -9.73, "DD-PBE0": -10.0, "r²SCAN": -8.08, "PBEsol": -6.38}, "η_in_HSE06": 0.76}, {"nucleus": "¹⁷O", "count": 1, "place_Å": "6.52 2.22 2.13", "from_the_nearest_atom_with_the_most_spin_Å": 2.28, "neighbours": "1 Si at 1.65 Å and 2 Hf at 2.16 to 2.28 Å", "spin_on_each_atom": {"HSE06": 0.302, "DD-PBE0": 0.298, "r²SCAN": 0.296, "PBEsol": 0.281}, "spin_in_its_sphere_in_HSE06": {"s": 0.008, "p": 0.262}, "isotropic_a_MHz": {"HSE06": -49.7, "DD-PBE0": -50.7, "r²SCAN": -58.6, "PBEsol": -31.2}, "core's_part_of_a_in_HSE06_MHz": 42.8, "axial_b_MHz": {"HSE06": -50.8, "DD-PBE0": -50.4, "r²SCAN": -49.2, "PBEsol": -44.8}, "principal_values_in_HSE06_MHz": [-151, 1.73, 0.44], "axis_of_b_in_HSE06": "0.86 0.30 0.41", "quadrupole_coupling_eQVzz/h_MHz": {"HSE06": 3.75, "DD-PBE0": 3.73, "r²SCAN": 3.49, "PBEsol": 3.17}, "η_in_HSE06": 0.74}, {"nucleus": "¹⁷O", "count": 1, "place_Å": "2.43 1.03 0.53", "from_the_nearest_atom_with_the_most_spin_Å": 2.41, "neighbours": "1 Si at 1.60 Å, 1 Hf at 2.13 Å and 1 La at 2.43 Å", "spin_on_each_atom": {"HSE06": 0.089, "DD-PBE0": 0.087, "r²SCAN": 0.107, "PBEsol": 0.11}, "spin_in_its_sphere_in_HSE06": {"s": 0.001, "p": 0.082}, "isotropic_a_MHz": {"HSE06": -5.6, "DD-PBE0": -5.66, "r²SCAN": -10.9, "PBEsol": -3.04}, "core's_part_of_a_in_HSE06_MHz": 13.7, "axial_b_MHz": {"HSE06": -16.3, "DD-PBE0": -15.9, "r²SCAN": -18.8, "PBEsol": -18.2}, "principal_values_in_HSE06_MHz": [-38.2, 10.8, 10.6], "axis_of_b_in_HSE06": "0.99 -0.06 -0.12", "quadrupole_coupling_eQVzz/h_MHz": {"HSE06": 3.6, "DD-PBE0": 3.57, "r²SCAN": 3.53, "PBEsol": 3.48}, "η_in_HSE06": 0.54}, {"nucleus": "²⁹Si", "count": 1, "place_Å": "3.36 1.10 1.82", "from_the_nearest_atom_with_the_most_spin_Å": 1.65, "neighbours": "4 O at 1.60 to 1.65 Å", "spin_on_each_atom": {"HSE06": -0.009, "DD-PBE0": -0.009, "r²SCAN": -0.01, "PBEsol": -0.006}, "spin_in_its_sphere_in_HSE06": {"s": -0.003, "p": -0.007}, "isotropic_a_MHz": {"HSE06": 25.8, "DD-PBE0": 26.3, "r²SCAN": 24.7, "PBEsol": 19.7}, "axial_b_MHz": {"HSE06": -0.89, "DD-PBE0": -0.91, "r²SCAN": -0.64, "PBEsol": -0.65}, "principal_values_in_HSE06_MHz": [27.1, 26.2, 24.0], "axis_of_b_in_HSE06": "0.91 0.12 -0.41"}, {"nucleus": "¹⁷⁷Hf", "count": 1, "place_Å": "6.70 1.02 0.20", "from_the_nearest_atom_with_the_most_spin_Å": 2.1, "neighbours": "8 O at 2.04 to 2.29 Å", "spin_on_each_atom": {"HSE06": -0.013, "DD-PBE0": -0.013, "r²SCAN": -0.011, "PBEsol": -0.008}, "spin_in_its_sphere_in_HSE06": {"s": -0.001, "p": -0.001, "d": -0.012}, "isotropic_a_MHz": {"HSE06": -18.1, "DD-PBE0": -18.5, "r²SCAN": -16.1, "PBEsol": -12.4}, "axial_b_MHz": {"HSE06": -0.61, "DD-PBE0": -0.62, "r²SCAN": -0.55, "PBEsol": -0.45}, "principal_values_in_HSE06_MHz": [-19.3, -17.9, -17.0], "axis_of_b_in_HSE06": "-0.55 0.37 0.75"}, {"nucleus": "²⁹Si", "count": 1, "place_Å": "6.56 0.98 3.23", "from_the_nearest_atom_with_the_most_spin_Å": 2.88, "neighbours": "4 O at 1.61 to 1.65 Å", "spin_on_each_atom": {"HSE06": -0.004, "DD-PBE0": -0.004, "r²SCAN": -0.004, "PBEsol": -0.001}, "spin_in_its_sphere_in_HSE06": {"s": -0.001, "p": -0.003}, "isotropic_a_MHz": {"HSE06": 11.7, "DD-PBE0": 11.6, "r²SCAN": 12.4, "PBEsol": 10.2}, "axial_b_MHz": {"HSE06": -0.53, "DD-PBE0": -0.52, "r²SCAN": -0.48, "PBEsol": -0.45}, "principal_values_in_HSE06_MHz": [12.4, 12.0, 10.6], "axis_of_b_in_HSE06": "0.30 -0.39 0.87"}, {"nucleus": "¹⁷O", "count": 1, "place_Å": "5.35 1.06 -1.62", "from_the_nearest_atom_with_the_most_spin_Å": 2.68, "neighbours": "1 Si at 1.64 Å and 2 Hf at 2.11 to 2.26 Å", "spin_on_each_atom": {"HSE06": 0.012, "DD-PBE0": 0.011, "r²SCAN": 0.014, "PBEsol": 0.015}, "spin_in_its_sphere_in_HSE06": {"s": 0.001, "p": 0.011}, "isotropic_a_MHz": {"HSE06": -5.55, "DD-PBE0": -5.63, "r²SCAN": -5.84, "PBEsol": -4.39}, "core's_part_of_a_in_HSE06_MHz": 1.71, "axial_b_MHz": {"HSE06": -2.38, "DD-PBE0": -2.35, "r²SCAN": -2.67, "PBEsol": -2.68}, "principal_values_in_HSE06_MHz": [-10.3, -3.21, -3.14], "axis_of_b_in_HSE06": "0.03 -0.02 1.00", "quadrupole_coupling_eQVzz/h_MHz": {"HSE06": 3.35, "DD-PBE0": 3.34, "r²SCAN": 3.13, "PBEsol": 3.06}, "η_in_HSE06": 0.82}], "agreement_between_methods": {"about": "Each is against HSE06. The overlap is 1 − Σ|s − s′|/Σ(|s| + |s′|) over all atoms, and is 1 where their spins are the same. The counts and the mean are over the shells above that have a principal value of 5 MHz or more in HSE06, and the mean is of the changes' sizes, in the principal value whose axis lies nearest to that of HSE06's largest. DD-PBE0 has nearly HSE06's share of exact exchange in this host, so their agreement is little test.", "DD-PBE0": {"overlap_of_the_atoms'_spins": 0.99, "shells_with_the_same_sign_of_a": "8 of 8", "same_strongest_shell": true, "mean_change_in_the_largest_principal_value_percent": 2}, "r²SCAN": {"overlap_of_the_atoms'_spins": 0.92, "shells_with_the_same_sign_of_a": "8 of 8", "same_strongest_shell": true, "mean_change_in_the_largest_principal_value_percent": 14}, "PBEsol": {"overlap_of_the_atoms'_spins": 0.84, "shells_with_the_same_sign_of_a": "8 of 8", "same_strongest_shell": true, "mean_change_in_the_largest_principal_value_percent": 20}}, "host_crystal": {"space_group": "I4_1/amd", "primitive_cell_Å": ["3.2906 3.2906 2.9854", "-3.2906 -3.2906 2.9854", "3.2906 -3.2906 -2.9854"], "supercell_matrix": [[3, 1, 1], [-1, 0, 2], [-2, -3, -2]], "nearest_image_Å": 13.7}, "run_times": ["a rough start in PBEsol or PBEsol+U, an HSE06 relaxation, and the couplings in HSE06 and then in the three other methods, in VASP (179 atoms): 33,879 s on 16 vCPUs (Intel Xeon)."]}